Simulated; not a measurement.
{"title": "On amorphous SiO₂ with 4.1 F per nm², SiHCl(CH₃)₂ hands one H to one Si atom, and leaves with one of the surface's halogen atoms", "sort": "barrier of a ligand exchange", "process": "A model of a step in thermal atomic layer etching. Materials and reagents are varied systematically, so this pair needn't be a known or workable etch.", "equation": "F* + SiHCl(CH₃)₂ → H* + SiFCl(CH₃)₂", "notation": "A star marks what is bound to the surface. Each gas is the one written molecule, though some would condense or form dimers, as those of Al and Ga do strongly.", "surface": "amorphous SiO₂ with 4.1 F per nm². The reacting atom is one of the top Si atoms, chosen for its bonds to F. It starts with 3 O and 1 F as neighbours, of which 1 F is terminal. Only paths that hand the ligand to that atom were searched.", "series": [{"series": "On fluorides and fluorinated surfaces, SiHCl(CH₃)₂ hands one H to a metal atom, and leaves with one of the surface's halogen atoms", "what_changes": "the surface", "here": "amorphous SiO₂ with 4.1 F per nm²"}], "method": {"slab": "The slab was cut from a glass that the learned potential PET-MAD-S 1.6 quenched from the melt, and that r²SCAN+rVV10 relaxed to zero stress. Its lower part is held, and the cut bonds there are capped with H or OH. That potential chose which silanols to condense, and annealed the top, and r²SCAN+rVV10 then chose among several forms. F took the place of every silanol's OH, and one Si bears two. A search with that potential then led to a lower form of its top, which DFT confirmed and relaxed. For this record DFT relaxed all but the 43 held atoms of the slab's 95 (Si₂₉H₆O₅₄F₆), in a periodic cell of 12.05 by 12.04 Å at 91° (1.45 nm²) that is 27.5 Å high.", "dft": "Plane-wave PAW DFT, with a cutoff of 570 eV (around which the plane waves fade out), the Γ point alone, Gaussian smearing of 0.02 eV and a dipole correction. Each gas is one molecule in a box, at the same cutoff. Structures were converged on r²SCAN+rVV10's own forces, to 0.03 eV/Å unless a doubt says otherwise, by our optimiser, in which a learned potential only chooses the next point. Each energy is then a single point with a search for lower electronic states, magnetic ones included. The values in HSE06-D3(BJ), rev-vdW-DF2, RPBE and ωB97M-V are such single points on r²SCAN+rVV10's structures, and not those methods' own minima or saddles. RPBE has no dispersion term, so can put a state that dispersion binds, as it does a large adsorbed molecule, far too high.", "search": "Paths were searched with the potential PET-MAD (PET-MAD-S 1.6, learned from r²SCAN without spin), with D3(BJ) added. From 1 choice of reacting atoms it relaxed 224 poses with the bonds half made, tried to climb from 32 of them to saddles, and drove the bonds from 20 other starts, and found 18 paths, repeats included. 4 of the lowest paths were then tried in DFT. The record gives one that runs downhill from the gas if there is one, and otherwise the lowest, preferring those without side reactions. Each saddle has a negative curvature in DFT, and was followed down on both sides. A lower path, or another reaction altogether, may exist. Any barrier between the gas and the path's start wasn't searched for in DFT. Where a path's products lie above its saddle, it was ranked mostly by their energy in the potential.", "clusters": "A value “on a cluster” is the slab's in ωB97M-V, plus the named method's less ωB97M-V's on C2H10ClFO3Si2, which is cut from each structure around the reacting atoms, with H on its 3 cut bonds. A gas is its own cluster. Those runs are the DFT code's, all-electron and scalar-relativistic, with the functionals in x2c-TZVPPall with added diffuse functions, and with no counterpoise correction. CCSD(T) is on restricted Hartree–Fock orbitals, with a frozen core and frozen natural orbitals, in x2c-TZVPPall, and MP2 adds the step to x2c-QZVPPall with diffuse functions, without extrapolating. Whatever the cluster leaves out, such as most of a molecule's binding by dispersion, stays the hybrid's. As a test of the cut, the change from r²SCAN+rVV10 to ωB97M-V in the barrier differs by 0.01 eV between cluster and slab, or 0% of that value.", "zero_point_terms": "They are harmonic, from the vibrations of 16 atoms at and around the reacting bonds, with all the others held.", "warnings": "The optimiser's points go through the program's interface for dynamics, which can warn of a trajectory's energy whenever the search jumps to an unrelated structure. A real change of electronic state at a given structure shows against its single point, and is then listed as a doubt."}, "known_errors": ["This sort missed our check against the temperatures at which chlorosilanes begin to exchange Cl for F on fluoride powders, which tests only an order. Over 14 cases, the path's highest point over the free reagent in r²SCAN+rVV10 put 16 of 22 like pairs (73%) in the measured order, where the mark was 75% and chance gives 50%. No other reagent or sort of surface was tested. Si(CH₃)₄, which doesn't react, lay above SiCl₄ on 5 of the 5 fluorides that have both values, where the mark was 5 of 6. No single step's measured barrier was found.", "A search with twice the effort and another seed led DFT to a highest saddle or a product over 0.1 eV lower in 8 of 28 repeated cases (by up to 1.19 eV), and to another sort of outcome in 3. On bare oxides alone, it found a lower one in 4 of 7. A finer k-mesh changed 14 cases' energies by 0.003 eV on average (0.4% of their mean size), and by at most 0.01.", "Molecules and crystals passed our check of the changes between like cases, against measured or tabulated enthalpies, which include the vibrations that these energies lack. r²SCAN+rVV10's mean errors, with their shares of the enthalpies' mean size, were 0.17 eV (5%) for 19 sublimations of halides, 0.10 eV (9%) for 13 gaseous dimers and adducts, 0.31 eV (33%) for 9 gas reactions that each exchange two to four F for Cl (half of it from InF₃ alone) and 0.33 eV (35%) for 4 reactions that form gaseous acetylacetonates. In the first two groups its values mostly lie above the enthalpies. On r²SCAN+rVV10's structures the four shares were 4, 8, 50 and 52% in HSE06-D3(BJ); 11, 10, 39 and 46% in rev-vdW-DF2; 43, 42, 41 and 53% in RPBE; 4, 5, 35 and 24% in ωB97M-V.", "Energies are electronic ones, extrapolated to no smearing, with no zero-point, thermal or entropy terms and no spin–orbit coupling. They hold for this slab and coverage, and the slab's size wasn't varied for this case.", "No deeper bound state was searched for in this case."], "reacting_bonds": {"site_and_mechanism": "Si goes to a terminal F of the same Si atom", "bonds_to_form": ["H97–Si75", "Si96–F90"], "bonds_to_break": ["Si96–H97"], "bonds_free_to_break_or_stay": ["F90–Si75"]}, "outcome": "One saddle was found on the path.", "values": [{"quantity": "barrier", "definition": "The energy of the saddle less that of the adsorbed complex. The path itself starts 0.16 eV above the latter, and no barrier between those two was calculated.", "eV": {"r²SCAN+rVV10": 1.85, "CCSD(T) on a cluster": 2.06, "HSE06-D3(BJ)": 1.88, "rev-vdW-DF2": 1.75, "RPBE": 1.65, "ωB97M-V": 1.93}, "agreement": "The slab's 4 methods with dispersion span 0.18 eV, or 10% of r²SCAN+rVV10's value.", "zero_point_term_to_add_eV": {"r²SCAN+rVV10": -0.01}}, {"quantity": "saddle's energy from the gas", "definition": "The energy of the saddle less that of the reactants apart. It's negative where the saddle lies below the gas's level.", "eV": {"r²SCAN+rVV10": 1.36, "CCSD(T) on a cluster": 1.57, "HSE06-D3(BJ)": 1.33, "rev-vdW-DF2": 1.35, "RPBE": 1.95, "ωB97M-V": 1.4}, "agreement": "The slab's 4 methods with dispersion agree on the sign, and span 0.07 eV, or 5% of r²SCAN+rVV10's value. RPBE, without dispersion, has the same sign as r²SCAN+rVV10.", "zero_point_term_to_add_eV": {"r²SCAN+rVV10": 0.03}}, {"quantity": "reverse barrier", "definition": "The energy of the saddle less that of the path's end.", "eV": {"r²SCAN+rVV10": 1.8, "CCSD(T) on a cluster": 1.99, "HSE06-D3(BJ)": 1.78, "rev-vdW-DF2": 1.69, "RPBE": 1.37, "ωB97M-V": 1.89}, "agreement": "The slab's 4 methods with dispersion span 0.20 eV, or 11% of r²SCAN+rVV10's value.", "zero_point_term_to_add_eV": {"r²SCAN+rVV10": -0.04}}, {"quantity": "largest rise", "definition": "Each method's own largest rise from one state to a later one, between the reactants and the products, among the states that it calculated. In r²SCAN+rVV10 it's from the adsorbed complex to the saddle.", "eV": {"r²SCAN+rVV10": 1.85, "CCSD(T) on a cluster": 2.06, "HSE06-D3(BJ)": 1.88, "rev-vdW-DF2": 1.75, "RPBE": 1.95, "ωB97M-V": 1.93}, "agreement": "The slab's 4 methods with dispersion span 0.18 eV, or 10% of r²SCAN+rVV10's value.", "zero_point_term_to_add_eV": {"r²SCAN+rVV10": -0.01}}, {"quantity": "adsorption energy", "definition": "The energy of the adsorbed complex less that of the reactants apart. It's negative where the gas binds, before it reacts. Only places near the reacting sites were searched.", "eV": {"r²SCAN+rVV10": -0.5, "CCSD(T) on a cluster": -0.49, "HSE06-D3(BJ)": -0.55, "rev-vdW-DF2": -0.41, "RPBE": 0.3, "ωB97M-V": -0.53}, "agreement": "The slab's 4 methods with dispersion agree on the sign, and span 0.14 eV, or 28% of r²SCAN+rVV10's value. RPBE, without dispersion, has the opposite sign to r²SCAN+rVV10.", "zero_point_term_to_add_eV": {"r²SCAN+rVV10": 0.03}}, {"quantity": "reaction energy", "definition": "The energy of the products apart less that of the reactants apart. It's negative where the step releases energy. The surface after was relaxed from this path's end, and may not be in its lowest form.", "eV": {"r²SCAN+rVV10": -0.01, "CCSD(T) on a cluster": 0.01, "HSE06-D3(BJ)": -0.01, "rev-vdW-DF2": -0.06, "RPBE": -0.06, "ωB97M-V": -0.03}, "agreement": "The slab's 4 methods with dispersion agree on the sign, and span 0.05 eV.", "zero_point_term_to_add_eV": {"r²SCAN+rVV10": 0.01}}, {"quantity": "reaction energy before anything leaves", "definition": "The energy of the path's end less that of the reactants apart.", "eV": {"r²SCAN+rVV10": -0.45, "CCSD(T) on a cluster": -0.42, "HSE06-D3(BJ)": -0.45, "rev-vdW-DF2": -0.34, "RPBE": 0.58, "ωB97M-V": -0.49}, "agreement": "The slab's 4 methods with dispersion agree on the sign, and span 0.15 eV, or 33% of r²SCAN+rVV10's value. RPBE, without dispersion, has the opposite sign to r²SCAN+rVV10.", "zero_point_term_to_add_eV": {"r²SCAN+rVV10": 0.06}}, {"quantity": "desorption energy of what leaves", "definition": "The energy of the products apart less that of the path's end. It includes the surface's relaxation afterwards, and no barrier to it was searched for.", "eV": {"r²SCAN+rVV10": 0.43, "CCSD(T) on a cluster": 0.42, "HSE06-D3(BJ)": 0.44, "rev-vdW-DF2": 0.28, "RPBE": -0.64, "ωB97M-V": 0.46}, "agreement": "The slab's 4 methods with dispersion agree on the sign, and span 0.18 eV, or 42% of r²SCAN+rVV10's value. RPBE, without dispersion, has the opposite sign to r²SCAN+rVV10.", "zero_point_term_to_add_eV": {"r²SCAN+rVV10": -0.05}}], "rate_constants": {"about": "log₁₀ of rates in s⁻¹ over one saddle at one site, by harmonic transition-state theory. Each takes its method's energies, and r²SCAN+rVV10's quantum vibrations of the atoms that the zero-point terms cover, with those under 50 cm⁻¹ raised to that. The spread is that of the methods with dispersion. It isn't the whole error, since tunnelling, other paths, anharmonic motion and the other atoms' entropy are left out. None is given where a barrier is too low for the theory, or from a molecule that the method binds by under 3kT. They haven't been checked against measurements, and aren't rates of growth or etching.", "tables": [{"of": "From the gas over the saddle. It's for a free site and an ideal gas at 1 Torr, and holds while adsorbed molecules mostly desorb again. None is given where they would mostly fill the site.", "rates": [{"celsius": 150, "log10_per_second": {"r²SCAN+rVV10": -16.6, "CCSD(T) on a cluster": -19.2, "HSE06-D3(BJ)": -16.3, "rev-vdW-DF2": -16.5, "RPBE": -23.7, "ωB97M-V": -17.2}, "spread_in_decades": 2.9}, {"celsius": 250, "log10_per_second": {"r²SCAN+rVV10": -13.4, "CCSD(T) on a cluster": -15.4, "HSE06-D3(BJ)": -13.1, "rev-vdW-DF2": -13.3, "RPBE": -19.1, "ωB97M-V": -13.8}, "spread_in_decades": 2.3}, {"celsius": 350, "log10_per_second": {"r²SCAN+rVV10": -11.1, "CCSD(T) on a cluster": -12.9, "HSE06-D3(BJ)": -10.9, "rev-vdW-DF2": -11.0, "RPBE": -15.9, "ωB97M-V": -11.5}, "spread_in_decades": 2.0}]}, {"of": "From the adsorbed complex over the saddle. The molecule can desorb instead, so this doesn't rank gases by how readily they react.", "rates": [{"celsius": 150, "log10_per_second": {"r²SCAN+rVV10": -10.0, "CCSD(T) on a cluster": -12.5, "HSE06-D3(BJ)": -10.4, "rev-vdW-DF2": -8.8, "RPBE": null, "ωB97M-V": -10.9}, "spread_in_decades": 3.7}, {"celsius": 250, "log10_per_second": {"r²SCAN+rVV10": -5.8, "CCSD(T) on a cluster": -7.9, "HSE06-D3(BJ)": -6.1, "rev-vdW-DF2": -4.9, "RPBE": null, "ωB97M-V": -6.5}, "spread_in_decades": 3.0}, {"celsius": 350, "log10_per_second": {"r²SCAN+rVV10": -3.0, "CCSD(T) on a cluster": -4.7, "HSE06-D3(BJ)": -3.2, "rev-vdW-DF2": -2.2, "RPBE": null, "ωB97M-V": -3.6}, "spread_in_decades": 2.5}]}, {"of": "Backwards from the path's end over the saddle. The molecule can desorb instead, so this doesn't rank gases by how readily they react.", "rates": [{"celsius": 150, "log10_per_second": {"r²SCAN+rVV10": -8.3, "CCSD(T) on a cluster": -10.5, "HSE06-D3(BJ)": -8.1, "rev-vdW-DF2": -7.0, "RPBE": null, "ωB97M-V": -9.4}, "spread_in_decades": 3.5}, {"celsius": 250, "log10_per_second": {"r²SCAN+rVV10": -4.3, "CCSD(T) on a cluster": -6.0, "HSE06-D3(BJ)": -4.1, "rev-vdW-DF2": -3.2, "RPBE": null, "ωB97M-V": -5.1}, "spread_in_decades": 2.8}, {"celsius": 350, "log10_per_second": {"r²SCAN+rVV10": -1.5, "CCSD(T) on a cluster": -3.0, "HSE06-D3(BJ)": -1.4, "rev-vdW-DF2": -0.6, "RPBE": null, "ωB97M-V": -2.2}, "spread_in_decades": 2.4}]}]}, "states": {"about": "All of these are r²SCAN+rVV10's, unless a key names another method. An atom's number is its place in the cell, and a bonded neighbour is any atom within about 1.3 times the sum of the covalent radii, which at a saddle can be a mere contact. Energies count from the surface before the step, with any arriving gas far away. An imaginary wavenumber is from DFT's curvature along a direction that the optimiser's model gave, so its size is a lower limit. Stiff vibrations are the harmonic ones above 1300 cm⁻¹, of the atoms around the reacting bonds alone. A slab's gap and edges are those of the whole thin slab at its k-points, surface states and underside included, so they aren't the material's own. Where a molecule has no bound empty level, its LUMO is a state of its box. The dipole is the whole cell's, and is positive where its positive end is on top.", "in_order": [{"state": "the surface before the step", "is": "a minimum", "lengths_Å": {"F90–Si75": 1.56}, "bonded_neighbours_Å": {"Si75": "F90 1.56, O89 1.61, O80 1.61, O73 1.61", "F90": "Si75 1.56"}, "bader_charges_e": {"Si75": 3.37, "F90": -0.85}, "gap_eV": {"r²SCAN+rVV10": 6.57, "HSE06-D3(BJ)": 7.71}, "band_edges_from_the_vacuum_eV": {"r²SCAN+rVV10": {"highest_filled": -9.01, "lowest_empty": -2.44}, "HSE06-D3(BJ)": {"highest_filled": -9.99, "lowest_empty": -2.28}}, "dipole_e_Å": -1.03}, {"state": "the arriving gas", "is": "a molecule of SiC₂H₇Cl", "lengths_Å": {"Si96–H97": 1.48}, "bonded_neighbours_Å": {"Si96": "H97 1.48, C99 1.86, C103 1.86, Cl98 2.07", "H97": "Si96 1.48"}, "bader_charges_e": {"Si96": 2.92, "H97": -0.7}, "homo_lumo_gap_eV": {"r²SCAN+rVV10": 7.35, "HSE06-D3(BJ)": 7.63}}, {"state": "the adsorbed complex", "is": "a minimum off the path, the lowest that was found with the gas whole, which may lie at another site", "energy_eV": -0.5, "lengths_Å": {"Si96–H97": 1.48, "Si96–F95": 3.16, "H105–F94": 2.37}, "bonded_neighbours_Å": {"F94": "Si74 1.57", "F95": "Si67 1.57", "Si96": "H97 1.48, C103 1.85, C99 1.85, Cl98 2.10", "H97": "Si96 1.48", "H105": "C103 1.09"}, "bader_charges_e": {"F94": -0.86, "F95": -0.87, "Si96": 2.91, "H97": -0.69, "H105": 0.04, "sum over the atoms from the gas": 0.04}, "gap_eV": {"r²SCAN+rVV10": 5.52, "HSE06-D3(BJ)": 6.3}, "dipole_e_Å": -0.71}, {"state": "the path's start", "is": "a minimum", "energy_eV": -0.33, "lengths_Å": {"H97–Si75": 3.03, "Si96–F90": 3.42, "Si96–H97": 1.48, "F90–Si75": 1.57}}, {"state": "the saddle", "is": "a saddle", "energy_eV": 1.36, "lengths_Å": {"H97–Si75": 1.58, "Si96–F90": 1.92, "Si96–H97": 1.72, "F90–Si75": 1.85}, "angles_deg": {"Si96–H97–Si75": 116, "F90–Si75–H97": 76, "H97–Si96–F90": 71, "Si75–F90–Si96": 96}, "imaginary_wavenumber_per_cm": 105, "bonded_neighbours_Å": {"Si75": "H97 1.58, O89 1.62, O73 1.63, O80 1.66, F90 1.85", "F90": "Si75 1.85, Si96 1.92", "Si96": "H97 1.72, C103 1.84, C99 1.85, F90 1.92, Cl98 2.11", "H97": "Si75 1.58, Si96 1.72"}, "bader_charges_e": {"Si75": 3.3, "F90": -0.9, "Si96": 2.96, "H97": -0.74}, "gap_eV": {"r²SCAN+rVV10": 5.72, "HSE06-D3(BJ)": 6.56}, "dipole_e_Å": -0.86}, {"state": "the path's end", "is": "a minimum", "energy_eV": -0.45, "lengths_Å": {"H97–Si75": 1.46, "Si96–F90": 1.62, "Si96–H97": 3.21, "F90–Si75": 2.92}, "bonded_neighbours_Å": {"Si75": "H97 1.46, O89 1.62, O73 1.63, O80 1.63", "F90": "Si96 1.62", "Si96": "F90 1.62, C103 1.84, C99 1.84, Cl98 2.06", "H97": "Si75 1.46"}, "bader_charges_e": {"Si75": 3.24, "F90": -0.89, "Si96": 3.06, "H97": -0.69}, "gap_eV": {"r²SCAN+rVV10": 5.65, "HSE06-D3(BJ)": 6.48}, "dipole_e_Å": -0.87}, {"state": "the surface after the step", "is": "a minimum", "lengths_Å": {"H97–Si75": 1.46}, "stiff_vibrations_per_cm": [2341], "bonded_neighbours_Å": {"Si75": "H97 1.46, O89 1.62, O80 1.62, O73 1.63", "H97": "Si75 1.46"}, "bader_charges_e": {"Si75": 3.24, "H97": -0.69}, "gap_eV": {"r²SCAN+rVV10": 6.58, "HSE06-D3(BJ)": 7.72}, "band_edges_from_the_vacuum_eV": {"r²SCAN+rVV10": {"highest_filled": -8.78, "lowest_empty": -2.2}, "HSE06-D3(BJ)": {"highest_filled": -9.75, "lowest_empty": -2.03}}, "dipole_e_Å": -0.84}, {"state": "the leaving gas", "is": "a molecule of SiC₂H₆ClF", "lengths_Å": {"Si96–F90": 1.6}, "bonded_neighbours_Å": {"F90": "Si96 1.60", "Si96": "F90 1.60, C103 1.84, C99 1.84, Cl98 2.06"}, "bader_charges_e": {"F90": -0.87, "Si96": 3.08}, "homo_lumo_gap_eV": {"r²SCAN+rVV10": 7.41, "HSE06-D3(BJ)": 7.7}}]}, "structures": {"about": "Positions in Å of the reacting groups and the atoms that hold them, with the vacuum along +z. The minima and saddles are r²SCAN+rVV10's. The slab is periodic in its plane, so two bonded atoms may be printed a cell apart.", "the path's start": "O73 2.77 8.62 15.13; Si75 1.74 7.46 15.53; O80 0.33 8.11 15.95; O89 1.52 6.41 14.32; F90 2.32 6.66 16.75; Si96 -0.13 4.34 17.31; H97 -0.38 5.71 16.81; Cl98 -2.01 3.54 17.63; C99 0.80 3.36 16.04; H100 1.76 3.83 15.85; H101 0.97 2.34 16.39; H102 0.24 3.30 15.10; C103 0.77 4.40 18.93; H104 0.20 4.95 19.68; H105 0.94 3.39 19.32; H106 1.74 4.89 18.81", "the saddle": "O73 2.76 8.67 15.16; Si75 1.87 7.34 15.49; O80 0.45 8.03 15.97; O89 1.32 6.42 14.27; F90 3.42 6.33 15.46; Si96 3.09 5.42 17.12; H97 1.93 6.67 16.92; Cl98 2.00 5.21 18.91; C99 2.71 3.85 16.22; H100 3.37 3.72 15.36; H101 2.82 3.01 16.90; H102 1.68 3.85 15.87; C103 4.77 5.88 17.71; H104 4.79 6.93 18.01; H105 5.04 5.28 18.57; H106 5.51 5.75 16.91", "the path's end": "O73 2.78 8.59 15.18; Si75 1.74 7.40 15.58; O80 0.32 8.08 15.97; O89 1.46 6.41 14.32; F90 4.32 6.22 14.89; Si96 5.11 5.44 16.07; H97 2.21 6.63 16.72; Cl98 4.81 6.46 17.84; C99 4.23 3.82 16.19; H100 4.29 3.28 15.24; H101 4.62 3.19 16.98; H102 3.18 4.02 16.39; C103 6.90 5.56 15.67; H104 7.16 6.61 15.58; H105 7.51 5.12 16.46; H106 7.14 5.06 14.73"}, "notes_on_the_results": {"doubts": ["This is one patch of 1.5 nm² of one glass, whose sites differ from each other and from other patches'. It has strained small rings, and hollows about 5 Å deep. Its highest filled level lies at its back."]}, "run_times": ["search for a molecule's low forms with the learned potential OrbMol-v2, 2 runs (11 atoms): 16 to 19 s each on 8 vCPUs (AMD EPYC).", "search for the step's paths with the learned potential PET-MAD and D3(BJ) (106 atoms): 4,185 s on 16 vCPUs (AMD EPYC).", "r²SCAN+rVV10 relaxation, with the learned potential PET-MAD choosing the steps, 8 runs (95 to 106 atoms): 46 to 137 s each on 16 vCPUs (AMD EPYC, Intel Xeon).", "r²SCAN+rVV10 single point, with a search for lower electronic states, 11 runs (95 to 106 atoms): 70 to 149 s each on 16 vCPUs (AMD EPYC, AMD EPYC 9755, Intel Xeon, Intel Xeon 6975P-C).", "r²SCAN+rVV10 relaxation of a molecule in the DFT code, with the learned potential PET-MAD choosing the steps, 3 runs (11 atoms): 21 to 42 s each on 8 vCPUs (AMD EPYC).", "r²SCAN+rVV10 single point of a molecule in the DFT code, with a search for lower electronic states, 5 runs (11 atoms): 28 to 52 s each on 8 vCPUs (AMD EPYC, AMD EPYC 9755).", "r²SCAN+rVV10 search for saddles and their ends in the DFT code, with the learned potential PET-MAD choosing the steps (106 atoms): 1,744 s on 16 vCPUs (Intel Xeon).", "rev-vdW-DF2 single point of a molecule in the DFT code, with a search for lower electronic states, 4 runs (11 atoms): 27 to 40 s each on 8 vCPUs (AMD EPYC).", "RPBE single point of a molecule in the DFT code, with a search for lower electronic states, 4 runs (11 atoms): 12 to 27 s each on 8 vCPUs (AMD EPYC).", "HSE06-D3(BJ) single point of a molecule in the DFT code, with a search for lower electronic states, 4 runs (11 atoms): 26 to 48 s each on 8 vCPUs (AMD EPYC).", "ωB97M-V single point of a molecule in the DFT code, with a search for lower electronic states, 2 runs (11 atoms): 90 to 108 s each on 8 vCPUs (AMD EPYC).", "rev-vdW-DF2 single point, with a search for lower electronic states, 3 runs (95 atoms): 32 to 52 s each on 16 vCPUs (AMD EPYC).", "RPBE single point, with a search for lower electronic states, 3 runs (95 atoms): 28 to 50 s each on 16 vCPUs (AMD EPYC, Intel Xeon).", "HSE06-D3(BJ) single point, with a search for lower electronic states, 2 runs (95 atoms): 13 s each on one H200.", "ωB97M-V single point, with a search for lower electronic states, 2 runs (95 atoms): 22 to 24 s each on one H200.", "rev-vdW-DF2 single points on 4 structures in the DFT code, with a search for lower electronic states (106 atoms): 191 s on 16 vCPUs (AMD EPYC).", "RPBE single points on 4 structures in the DFT code, with a search for lower electronic states (106 atoms): 121 s on 16 vCPUs (AMD EPYC).", "HSE06-D3(BJ) single points on 4 structures in the DFT code, with a search for lower electronic states (106 atoms): 73 s on one H100.", "ωB97M-V single points on 4 structures in the DFT code, with a search for lower electronic states (106 atoms): 100 s on one H100.", "r²SCAN+rVV10 force constants by finite differences in the DFT code, 5 runs (95 to 106 atoms): 213 to 868 s each on 16 vCPUs (AMD EPYC).", "r²SCAN+rVV10 force constants by finite differences in the DFT code, 2 runs (11 atoms): 246 to 303 s each on 8 vCPUs (AMD EPYC).", "search for bound states with the learned potential PET-MAD and D3(BJ) (106 atoms): 331 s on 16 vCPUs (AMD EPYC).", "search for low forms with the learned potential PET-MAD and D3(BJ) (95 atoms): 1,303 s on 16 vCPUs (AMD EPYC).", "HSE06-D3(BJ) single point, with a search for lower electronic states (95 atoms): 13 s on one H100.", "ωB97M-V single point, with a search for lower electronic states (95 atoms): 25 s on one H100.", "r²SCAN+rVV10 relaxation of a molecule in the DFT code, with the learned potential OrbMol-v2 choosing the steps, 2 runs (11 atoms): 19 to 21 s each on 16 vCPUs (AMD EPYC).", "a run of the DFT code that needed more memory, 2 runs (11 atoms): 24 to 52 s each on 8 vCPUs (AMD EPYC).", "ωB97M-V single point of a molecule in the DFT code, with a search for lower electronic states (11 atoms): 19 s on one H100.", "ωB97M-V single point of a molecule in the DFT code, with a search for lower electronic states (11 atoms): 19 s on one H200.", "single points of a molecule or a capped cluster in HSE06-D3(BJ), ωB97M-V, r²SCAN+rVV10, in a triple-zeta basis, in the DFT code, 7 runs (8 to 19 atoms): 7 to 22 s each on 8 vCPUs (AMD EPYC, AMD EPYC 9755, Intel Xeon).", "CCSD(T) of a molecule or a capped cluster in a triple-zeta basis, with MP2 in a quadruple-zeta one, in the DFT code, 4 runs (8 to 11 atoms): 15 to 64 s each on 8 vCPUs (AMD EPYC, Intel Xeon).", "CCSD(T) of a molecule or a capped cluster in a triple-zeta basis, with MP2 in a quadruple-zeta one, in the DFT code, 3 runs (19 atoms): 74 to 103 s each on 16 vCPUs (AMD EPYC, AMD EPYC 9755, Intel Xeon)."]}